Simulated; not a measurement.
{"formula": "SrAg3Pd4O12", "space_group": "Im-3", "property": "magnetic moments under pressure", "method": {"name": "r²SCAN, from cells of slightly less and more volume with the shape and atoms relaxed, at 0 K", "program": "dft", "known_error": "In our tests of r²SCAN on three strongly magnetic metals, the net moment's fall with pressure was within 12% of the measured one in two of them, but three times too small in YFe₂, and in 29 crystals whose d ln m/d ln V was 1 or more, another meta-GGA found no magnetic order in half, and typically differed by a factor of two in the rest."}, "notes": ["The remaining notes are on the crystal's structure and ground state.", "Without a U, r²SCAN can turn an insulating oxide or halide with moments into a metal.", "r²SCAN can give a metal moments that are too large, or that the real one lacks, and can choose the wrong order."], "structure": {"cell": {"a": 7.693}, "sites": [["Ag", "6b", 0, 0.5, 0.5], ["Sr", "2a", 0, 0, 0], ["Pd", "8c", 0.25, 0.25, 0.25], ["O", "24g", 0, 0.1774, 0.3031]], "relaxed_in": "r²SCAN", "starting_structure": "a calculated one from the Open Quantum Materials Database"}, "values": {"log_moment_slope_with_log_volume": null, "hydrostatic_bulk_modulus_GPa": 192}, "ground_state": {"method": "r²SCAN", "program": "dft", "energy_above_hull_meV_per_atom": 30, "magnetic_order": "ferromagnetic", "kind_of_order_is_decided_in_this_method": false}, "notes_on_the_results": {"notes": ["With 2% less and more volume (steps of 0.02 in ln V), and the shape and atoms relaxed, in the same magnetic order, the pressure changes by +4.04 and −3.65 GPa, which is a bulk modulus of 192 GPa.", "The moments are too weak for a slope, at 0.028 μB per atom. From the squeezed cell to the stretched one, the integral of the spin density's size is 0.027, 0.028 and 0.028 μB per atom."]}, "run_times": {"this_property": ["r²SCAN relaxation in a fixed cell, 3 runs (20 atoms, 8×8×8 k-mesh, spin-polarised): from 27 s (2 steps) to 41 s (3 steps) on 16 vCPUs, summing to 1.7 min."]}}